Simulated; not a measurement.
{"formula": "Cu2O(SeO3)", "space_group": "P2_1/c", "property": "effective masses", "method": {"name": "r²SCAN without spin–orbit coupling or phonons, as the bare bands' conductivity masses, averaged over each edge's carriers at 300 K", "program": "The DFT code and BoltzTraP2 26.3.1", "known_error": "We have no test on magnets or on bands as narrow as its electrons' and holes', whose masses depend strongly on the functional, and whose real carriers often hop as small polarons."}, "notes": ["A carrier's mass is the harmonic mean over directions.", "The distance to the next band is the least at one k-point, among the states within 0.1 eV of the edge.", "The moments are held in their order, which a real crystal may have lost at 300 K. Another order, even of nearly the same energy, can halve or double a heavy mass.", "Coordinates of k are in the reciprocal axes of the conventional cell.", "The remaining notes are on the crystal's structure and ground state.", "r²SCAN can choose the wrong magnetic order, or give one to a crystal that really has none."], "caution": "Some of these results are doubtful; see the notes after them.", "values": {"electron_mass_mₑ": 5.1, "electron_masses_by_direction_mₑ": {"along b": 3.2, "at 4° from a": 4.5, "at 4° from the normal to the ab plane": 18}, "electron_density_of_states_mass_mₑ": 7.5, "effective_density_of_conduction_states_at_300_K_per_cm3": 5.1e+20, "conduction_bottom_at": "zone-boundary point k = (0, 0.5, 0)", "distance_to_the_next_conduction_band_of_its_spin_eV": 0.0, "hole_mass_mₑ": 15, "hole_masses_by_direction_mₑ": {"at 6° from a": 8.6, "at 6° from the normal to the ab plane": 21, "along b": 33}, "hole_density_of_states_mass_mₑ": 13, "effective_density_of_valence_states_at_300_K_per_cm3": 1.1e+21, "valence_top_at": "near k = (0.06, 0.14, 0.28)", "distance_to_the_next_valence_band_of_its_spin_eV": 0.05}, "structure": {"cell": {"a": 6.98, "b": 5.97, "c": 10.757, "beta": 128.04}, "sites": [["Cu", "2a", 0, 0, 0], ["Cu", "2b", 0.5, 0, 0], ["Cu", "4e", 0.0063, 0.2039, 0.2582], ["Se", "4e", 0.3334, 0.5769, 0.0972], ["O", "4e", 0.0884, 0.5626, 0.8974], ["O", "4e", 0.1526, 0.0331, 0.8996], ["O", "4e", 0.2357, 0.7162, 0.6551], ["O", "4e", 0.4534, 0.2142, 0.4022]], "relaxed_in": "r²SCAN", "starting_structure": "a calculated one from the Materials Project"}, "ground_state": {"method": "r²SCAN", "program": "dft", "energy_above_hull_meV_per_atom": 0, "magnetic_order": "antiferromagnetic"}, "notes_on_the_results": {"notes": ["HSE06 puts the valence top near k = (0.33, 0.5, 0.17), so the holes' masses may differ from these.", "The gap of these bands, 1.20 eV, is well under HSE06's, 3.46, but HSE06 can overstate the gaps of such compounds, so either may be the nearer.", "The remaining notes are on the crystal's structure and ground state.", "Without a U, the gap in r²SCAN of a compound with moments on an open d shell can be several times too narrow."]}, "run_times": {"this_property": ["r²SCAN single point with band energies, 6 runs (28 atoms, 120 k-points, spin-polarised): from 36 s (bands at 1 k-point) to 2.1 min (bands at 320 k-points) on 16 vCPUs (AMD EPYC), summing to 8.2 min.", "BoltzTraP2, band interpolation and Boltzmann transport (28 atoms, 16 bands, 597 irreducible k-points): 8 s on 4 vCPUs (AMD EPYC).", "Together these used 2.2 vCPU-hours."]}}